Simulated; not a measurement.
{"series": "N atoms in place of O in amorphous In–Ga–Zn oxides with Ga:Zn = 1:3", "what_changes": "In's share of the cations, and the rate of cooling where the members' names differ in it", "about": "These values are gathered from the members' own records, and the series may have further members that aren't given here. A pair of members is compared in the methods that have both. The methods disagree on it if two put it in opposite orders, each by more than any stated margin, and it's otherwise too close to tell if one is within that margin. Signs are counted likewise. A percentage is null where the mean size is within the margin. Agreement between methods doesn't show that they're right.", "quantities": [{"quantity": "the mean over sites of the level (+1/−1) from the conduction edge, in eV", "methods_and_checks": ["Plane-wave PAW DFT in our DFT code, in periodic amorphous cells of about 72 metal atoms that a learned potential quenched and r²SCAN relaxed. r²SCAN found the structures, and the hybrids are single points there. DD-PBE0 has 1/ε∞ of exact exchange, and HISS is a double range-separated hybrid. Each site is an O that was chosen at random, apart from its cell's others. \"HSE06, relaxed\" is no single point, but has each structure converged again in HSE06. At each charge DFT relaxed starting structures about the site. Where a first round of those gave a form of the wanted sort, with an even number of electrons, a learned potential proposed more. The lowest form of that sort was taken, which needn't be the lowest in the cell. Where hops were searched, it then settled, step by step, into any lower minimum that it reaches with its charge kept, either over less than 0.2 eV or, if that minimum is no hop away, by a way no higher than its lowest hop. The film wasn't annealed about it. At −1 it's the ion N³⁻ at the chosen O's site, or within 2.5 Å of it. At 0 that N has one hole, and at +1 it's bonded to a neighbouring O, wherever the two then lie. A lone N with two holes, or one that is bonded to several O, wasn't searched. A single hole counts as trapped if two atoms have at least 0.45 of its spin in r²SCAN, by Hirshfeld's moments. r²SCAN tends to spread a hole, and to distort the film too little about it. It may find none where a hybrid would, and the hybrids' single points may bind one too weakly. That, or a missed form, would make the correlation energy U too low. A formation energy has the Fermi level at the same method's conduction edge, counts N from ½N₂ and O from ½O₂ at rest, and has Kumagai and Oba's correction for a charge's images. A level (q/q′) is the Fermi level at which those charges' lowest forms tie. Unless they say otherwise, levels are counted from the same method's conduction edge in the perfect cell, with its atoms at rest, so a positive one is in the band. The valence edge is that cell's highest filled level, and a level under it means that the holes would rather be in the band. Two charges' forms may lie at different places, and what is calculated from both then includes the energy of that move. A site that has no such form, as one that traps nothing, has no value. Two sites that lead to one form count once. The methods share their sites, so they can agree on a difference that is only the sites' scatter. At 30 sites of ten such defects in three compositions, r²SCAN's search was repeated with up to twice the starts and other random shakes. Of their 55 forms, 51 kept their energy within 0.05 eV. The other four differed by 0.3 to 0.5 eV (20 to 35% of r²SCAN's mean gap), two each way, so a search can miss a lower form. In cells four times as large, relaxed again in r²SCAN at the lower cutoff and with no new search, 55 formation energies moved by 0.13 eV, and 39 levels by 0.12 (root mean squares; both about 9% of that gap). Those of charged added O, of two holes and of two trapped electrons moved by up to 0.5. At the same structures, 16 r²SCAN levels differed in VASP by 0.04 eV, and 47 formation energies by 0.08 (root mean squares; 3 and 6% of that gap). From each method's conduction edge, 27 two-electron levels of added O, and of N, F or Cl in an O's place, lay on average 0.60 eV higher in r²SCAN than in the RPA with G₀W₀'s edge, and 0.42 higher in HSE06 (20 and 14% of G₀W₀'s gap). DD-PBE0's and HISS's differed from the RPA's by 2 and 4% of it (root mean squares). No energy or level of this defect in an amorphous film was compared with a measurement, so those and their trends with composition are unchecked. In crystals, the enthalpies of making Zn₃N₂, GaN and InN from their metals' oxides and N₂, with O₂ given off, were compared with measured ones, at 298 K and with r²SCAN's harmonic modes. HSE06's were 8% too low (0.39 eV for each N; a root mean square), which misses our bar of 0.2 eV, DD-PBE0's 8%, r²SCAN's 6% and HISS's 3%. HSE06's changes between metals were off by 22% of the measured changes, within our bar of 50%. In crystalline ZnO, the (0/−1) level's depth under the conduction edge was compared with a measured optical threshold. HSE06's was 45% too shallow (0.95 eV), which misses our bar of 0.3 eV, r²SCAN's 72%, DD-PBE0's 30% and HISS's 27%, though a threshold can overstate a level's depth. There HSE06 puts most of the neutral form's hole on N, as is observed. The level's change between oxides is unchecked. HSE06's gap of amorphous InGaZnO₄ is 21% under measured ones, and DD-PBE0's and HISS's are 8 to 9% over."], "members": [{"member": "In:Ga:Zn = 2:1:3, cooled at 10 K/ps", "note": "Over 14 of 14 sites, with a standard error of about 0.09.", "r²SCAN": -0.41, "HSE06": -0.58, "DD-PBE0": -0.92, "HISS": -0.97, "HSE06, relaxed": -0.61}, {"member": "In:Ga:Zn = 5:1:3, cooled at 10 K/ps", "note": "Over 11 of 12 sites, with a standard error of about 0.09.", "r²SCAN": -0.41, "HSE06": -0.53, "DD-PBE0": -0.86, "HISS": -0.91, "HSE06, relaxed": -0.57}], "agreement": {"margin": 0.13, "all methods": {"on_each_member's_sign": {"agree": 2, "disagree": 0}, "on_each_pair's_order": {"agree": 0, "disagree": 0, "too_close_to_tell": 1}}, "HSE06 against r²SCAN": {"on_each_member's_sign": {"agree": 2, "disagree": 0}, "on_each_pair's_order": {"agree": 0, "disagree": 0, "too_close_to_tell": 1}, "mean_difference": -0.145, "mean_absolute_difference_as_percent_of_the_mean_size": 35.4, "mean_absolute_difference_in_changes_between_members_as_percent_of_their_mean_size": null}, "DD-PBE0 against r²SCAN": {"on_each_member's_sign": {"agree": 2, "disagree": 0}, "on_each_pair's_order": {"agree": 0, "disagree": 0, "too_close_to_tell": 1}, "mean_difference": -0.48, "mean_absolute_difference_as_percent_of_the_mean_size": 117.1, "mean_absolute_difference_in_changes_between_members_as_percent_of_their_mean_size": null}, "HISS against r²SCAN": {"on_each_member's_sign": {"agree": 2, "disagree": 0}, "on_each_pair's_order": {"agree": 0, "disagree": 0, "too_close_to_tell": 1}, "mean_difference": -0.53, "mean_absolute_difference_as_percent_of_the_mean_size": 129.3, "mean_absolute_difference_in_changes_between_members_as_percent_of_their_mean_size": null}, "HSE06, relaxed against r²SCAN": {"on_each_member's_sign": {"agree": 2, "disagree": 0}, "on_each_pair's_order": {"agree": 0, "disagree": 0, "too_close_to_tell": 1}, "mean_difference": -0.18, "mean_absolute_difference_as_percent_of_the_mean_size": 43.9, "mean_absolute_difference_in_changes_between_members_as_percent_of_their_mean_size": null}}}, {"quantity": "the mean over sites of the level (+1/0) from the conduction edge, in eV", "methods_and_checks": ["Plane-wave PAW DFT in our DFT code, in periodic amorphous cells of about 72 metal atoms that a learned potential quenched and r²SCAN relaxed. r²SCAN found the structures, and the hybrids are single points there. DD-PBE0 has 1/ε∞ of exact exchange, and HISS is a double range-separated hybrid. Each site is an O that was chosen at random, apart from its cell's others. \"HSE06, relaxed\" is no single point, but has each structure converged again in HSE06. At each charge DFT relaxed starting structures about the site. Where a first round of those gave a form of the wanted sort, with an even number of electrons, a learned potential proposed more. The lowest form of that sort was taken, which needn't be the lowest in the cell. Where hops were searched, it then settled, step by step, into any lower minimum that it reaches with its charge kept, either over less than 0.2 eV or, if that minimum is no hop away, by a way no higher than its lowest hop. The film wasn't annealed about it. At −1 it's the ion N³⁻ at the chosen O's site, or within 2.5 Å of it. At 0 that N has one hole, and at +1 it's bonded to a neighbouring O, wherever the two then lie. A lone N with two holes, or one that is bonded to several O, wasn't searched. A single hole counts as trapped if two atoms have at least 0.45 of its spin in r²SCAN, by Hirshfeld's moments. r²SCAN tends to spread a hole, and to distort the film too little about it. It may find none where a hybrid would, and the hybrids' single points may bind one too weakly. That, or a missed form, would make the correlation energy U too low. A formation energy has the Fermi level at the same method's conduction edge, counts N from ½N₂ and O from ½O₂ at rest, and has Kumagai and Oba's correction for a charge's images. A level (q/q′) is the Fermi level at which those charges' lowest forms tie. Unless they say otherwise, levels are counted from the same method's conduction edge in the perfect cell, with its atoms at rest, so a positive one is in the band. The valence edge is that cell's highest filled level, and a level under it means that the holes would rather be in the band. Two charges' forms may lie at different places, and what is calculated from both then includes the energy of that move. A site that has no such form, as one that traps nothing, has no value. Two sites that lead to one form count once. The methods share their sites, so they can agree on a difference that is only the sites' scatter. At 30 sites of ten such defects in three compositions, r²SCAN's search was repeated with up to twice the starts and other random shakes. Of their 55 forms, 51 kept their energy within 0.05 eV. The other four differed by 0.3 to 0.5 eV (20 to 35% of r²SCAN's mean gap), two each way, so a search can miss a lower form. In cells four times as large, relaxed again in r²SCAN at the lower cutoff and with no new search, 55 formation energies moved by 0.13 eV, and 39 levels by 0.12 (root mean squares; both about 9% of that gap). Those of charged added O, of two holes and of two trapped electrons moved by up to 0.5. At the same structures, 16 r²SCAN levels differed in VASP by 0.04 eV, and 47 formation energies by 0.08 (root mean squares; 3 and 6% of that gap). From each method's conduction edge, 27 two-electron levels of added O, and of N, F or Cl in an O's place, lay on average 0.60 eV higher in r²SCAN than in the RPA with G₀W₀'s edge, and 0.42 higher in HSE06 (20 and 14% of G₀W₀'s gap). DD-PBE0's and HISS's differed from the RPA's by 2 and 4% of it (root mean squares). No energy or level of this defect in an amorphous film was compared with a measurement, so those and their trends with composition are unchecked. In crystals, the enthalpies of making Zn₃N₂, GaN and InN from their metals' oxides and N₂, with O₂ given off, were compared with measured ones, at 298 K and with r²SCAN's harmonic modes. HSE06's were 8% too low (0.39 eV for each N; a root mean square), which misses our bar of 0.2 eV, DD-PBE0's 8%, r²SCAN's 6% and HISS's 3%. HSE06's changes between metals were off by 22% of the measured changes, within our bar of 50%. In crystalline ZnO, the (0/−1) level's depth under the conduction edge was compared with a measured optical threshold. HSE06's was 45% too shallow (0.95 eV), which misses our bar of 0.3 eV, r²SCAN's 72%, DD-PBE0's 30% and HISS's 27%, though a threshold can overstate a level's depth. There HSE06 puts most of the neutral form's hole on N, as is observed. The level's change between oxides is unchecked. HSE06's gap of amorphous InGaZnO₄ is 21% under measured ones, and DD-PBE0's and HISS's are 8 to 9% over."], "members": [{"member": "In:Ga:Zn = 2:1:3, cooled at 10 K/ps", "note": "Over 12 of 14 sites, with a standard error of about 0.10.", "r²SCAN": -0.53, "HSE06": -0.54, "DD-PBE0": -0.89, "HISS": -1.08, "HSE06, relaxed": -0.57}, {"member": "In:Ga:Zn = 5:1:3, cooled at 10 K/ps", "note": "Over 11 of 12 sites, with a standard error of about 0.12.", "r²SCAN": -0.55, "HSE06": -0.51, "DD-PBE0": -0.83, "HISS": -0.97, "HSE06, relaxed": -0.54}], "agreement": {"margin": 0.17, "all methods": {"on_each_member's_sign": {"agree": 2, "disagree": 0}, "on_each_pair's_order": {"agree": 0, "disagree": 0, "too_close_to_tell": 1}}, "HSE06 against r²SCAN": {"on_each_member's_sign": {"agree": 2, "disagree": 0}, "on_each_pair's_order": {"agree": 0, "disagree": 0, "too_close_to_tell": 1}, "mean_difference": 0.015, "mean_absolute_difference_as_percent_of_the_mean_size": 4.6, "mean_absolute_difference_in_changes_between_members_as_percent_of_their_mean_size": null}, "DD-PBE0 against r²SCAN": {"on_each_member's_sign": {"agree": 2, "disagree": 0}, "on_each_pair's_order": {"agree": 0, "disagree": 0, "too_close_to_tell": 1}, "mean_difference": -0.32, "mean_absolute_difference_as_percent_of_the_mean_size": 59.3, "mean_absolute_difference_in_changes_between_members_as_percent_of_their_mean_size": null}, "HISS against r²SCAN": {"on_each_member's_sign": {"agree": 2, "disagree": 0}, "on_each_pair's_order": {"agree": 0, "disagree": 0, "too_close_to_tell": 1}, "mean_difference": -0.485, "mean_absolute_difference_as_percent_of_the_mean_size": 89.8, "mean_absolute_difference_in_changes_between_members_as_percent_of_their_mean_size": null}, "HSE06, relaxed against r²SCAN": {"on_each_member's_sign": {"agree": 2, "disagree": 0}, "on_each_pair's_order": {"agree": 0, "disagree": 0, "too_close_to_tell": 1}, "mean_difference": -0.015, "mean_absolute_difference_as_percent_of_the_mean_size": 4.6, "mean_absolute_difference_in_changes_between_members_as_percent_of_their_mean_size": null}}}, {"quantity": "the mean over sites of the level (0/−1) from the conduction edge, in eV", "methods_and_checks": ["Plane-wave PAW DFT in our DFT code, in periodic amorphous cells of about 72 metal atoms that a learned potential quenched and r²SCAN relaxed. r²SCAN found the structures, and the hybrids are single points there. DD-PBE0 has 1/ε∞ of exact exchange, and HISS is a double range-separated hybrid. Each site is an O that was chosen at random, apart from its cell's others. \"HSE06, relaxed\" is no single point, but has each structure converged again in HSE06. At each charge DFT relaxed starting structures about the site. Where a first round of those gave a form of the wanted sort, with an even number of electrons, a learned potential proposed more. The lowest form of that sort was taken, which needn't be the lowest in the cell. Where hops were searched, it then settled, step by step, into any lower minimum that it reaches with its charge kept, either over less than 0.2 eV or, if that minimum is no hop away, by a way no higher than its lowest hop. The film wasn't annealed about it. At −1 it's the ion N³⁻ at the chosen O's site, or within 2.5 Å of it. At 0 that N has one hole, and at +1 it's bonded to a neighbouring O, wherever the two then lie. A lone N with two holes, or one that is bonded to several O, wasn't searched. A single hole counts as trapped if two atoms have at least 0.45 of its spin in r²SCAN, by Hirshfeld's moments. r²SCAN tends to spread a hole, and to distort the film too little about it. It may find none where a hybrid would, and the hybrids' single points may bind one too weakly. That, or a missed form, would make the correlation energy U too low. A formation energy has the Fermi level at the same method's conduction edge, counts N from ½N₂ and O from ½O₂ at rest, and has Kumagai and Oba's correction for a charge's images. A level (q/q′) is the Fermi level at which those charges' lowest forms tie. Unless they say otherwise, levels are counted from the same method's conduction edge in the perfect cell, with its atoms at rest, so a positive one is in the band. The valence edge is that cell's highest filled level, and a level under it means that the holes would rather be in the band. Two charges' forms may lie at different places, and what is calculated from both then includes the energy of that move. A site that has no such form, as one that traps nothing, has no value. Two sites that lead to one form count once. The methods share their sites, so they can agree on a difference that is only the sites' scatter. At 30 sites of ten such defects in three compositions, r²SCAN's search was repeated with up to twice the starts and other random shakes. Of their 55 forms, 51 kept their energy within 0.05 eV. The other four differed by 0.3 to 0.5 eV (20 to 35% of r²SCAN's mean gap), two each way, so a search can miss a lower form. In cells four times as large, relaxed again in r²SCAN at the lower cutoff and with no new search, 55 formation energies moved by 0.13 eV, and 39 levels by 0.12 (root mean squares; both about 9% of that gap). Those of charged added O, of two holes and of two trapped electrons moved by up to 0.5. At the same structures, 16 r²SCAN levels differed in VASP by 0.04 eV, and 47 formation energies by 0.08 (root mean squares; 3 and 6% of that gap). From each method's conduction edge, 27 two-electron levels of added O, and of N, F or Cl in an O's place, lay on average 0.60 eV higher in r²SCAN than in the RPA with G₀W₀'s edge, and 0.42 higher in HSE06 (20 and 14% of G₀W₀'s gap). DD-PBE0's and HISS's differed from the RPA's by 2 and 4% of it (root mean squares). No energy or level of this defect in an amorphous film was compared with a measurement, so those and their trends with composition are unchecked. In crystals, the enthalpies of making Zn₃N₂, GaN and InN from their metals' oxides and N₂, with O₂ given off, were compared with measured ones, at 298 K and with r²SCAN's harmonic modes. HSE06's were 8% too low (0.39 eV for each N; a root mean square), which misses our bar of 0.2 eV, DD-PBE0's 8%, r²SCAN's 6% and HISS's 3%. HSE06's changes between metals were off by 22% of the measured changes, within our bar of 50%. In crystalline ZnO, the (0/−1) level's depth under the conduction edge was compared with a measured optical threshold. HSE06's was 45% too shallow (0.95 eV), which misses our bar of 0.3 eV, r²SCAN's 72%, DD-PBE0's 30% and HISS's 27%, though a threshold can overstate a level's depth. There HSE06 puts most of the neutral form's hole on N, as is observed. The level's change between oxides is unchecked. HSE06's gap of amorphous InGaZnO₄ is 21% under measured ones, and DD-PBE0's and HISS's are 8 to 9% over."], "members": [{"member": "In:Ga:Zn = 2:1:3, cooled at 10 K/ps", "note": "Over 12 of 14 sites, with a standard error of about 0.12.", "r²SCAN": -0.27, "HSE06": -0.6, "DD-PBE0": -0.94, "HISS": -0.86, "HSE06, relaxed": -0.63}, {"member": "In:Ga:Zn = 5:1:3, cooled at 10 K/ps", "note": "Over 10 of 12 sites, with a standard error of about 0.15.", "r²SCAN": -0.25, "HSE06": -0.55, "DD-PBE0": -0.86, "HISS": -0.83, "HSE06, relaxed": -0.58}], "agreement": {"margin": 0.22, "all methods": {"on_each_member's_sign": {"agree": 2, "disagree": 0}, "on_each_pair's_order": {"agree": 0, "disagree": 0, "too_close_to_tell": 1}}, "HSE06 against r²SCAN": {"on_each_member's_sign": {"agree": 2, "disagree": 0}, "on_each_pair's_order": {"agree": 0, "disagree": 0, "too_close_to_tell": 1}, "mean_difference": -0.315, "mean_absolute_difference_as_percent_of_the_mean_size": 121.2, "mean_absolute_difference_in_changes_between_members_as_percent_of_their_mean_size": null}, "DD-PBE0 against r²SCAN": {"on_each_member's_sign": {"agree": 2, "disagree": 0}, "on_each_pair's_order": {"agree": 0, "disagree": 0, "too_close_to_tell": 1}, "mean_difference": -0.64, "mean_absolute_difference_as_percent_of_the_mean_size": 246.2, "mean_absolute_difference_in_changes_between_members_as_percent_of_their_mean_size": null}, "HISS against r²SCAN": {"on_each_member's_sign": {"agree": 2, "disagree": 0}, "on_each_pair's_order": {"agree": 0, "disagree": 0, "too_close_to_tell": 1}, "mean_difference": -0.585, "mean_absolute_difference_as_percent_of_the_mean_size": 225.0, "mean_absolute_difference_in_changes_between_members_as_percent_of_their_mean_size": null}, "HSE06, relaxed against r²SCAN": {"on_each_member's_sign": {"agree": 2, "disagree": 0}, "on_each_pair's_order": {"agree": 0, "disagree": 0, "too_close_to_tell": 1}, "mean_difference": -0.345, "mean_absolute_difference_as_percent_of_the_mean_size": 132.7, "mean_absolute_difference_in_changes_between_members_as_percent_of_their_mean_size": null}}}, {"quantity": "the mean over sites of the level (+1/−1) over the valence edge, in eV", "methods_and_checks": ["Plane-wave PAW DFT in our DFT code, in periodic amorphous cells of about 72 metal atoms that a learned potential quenched and r²SCAN relaxed. r²SCAN found the structures, and the hybrids are single points there. DD-PBE0 has 1/ε∞ of exact exchange, and HISS is a double range-separated hybrid. Each site is an O that was chosen at random, apart from its cell's others. \"HSE06, relaxed\" is no single point, but has each structure converged again in HSE06. At each charge DFT relaxed starting structures about the site. Where a first round of those gave a form of the wanted sort, with an even number of electrons, a learned potential proposed more. The lowest form of that sort was taken, which needn't be the lowest in the cell. Where hops were searched, it then settled, step by step, into any lower minimum that it reaches with its charge kept, either over less than 0.2 eV or, if that minimum is no hop away, by a way no higher than its lowest hop. The film wasn't annealed about it. At −1 it's the ion N³⁻ at the chosen O's site, or within 2.5 Å of it. At 0 that N has one hole, and at +1 it's bonded to a neighbouring O, wherever the two then lie. A lone N with two holes, or one that is bonded to several O, wasn't searched. A single hole counts as trapped if two atoms have at least 0.45 of its spin in r²SCAN, by Hirshfeld's moments. r²SCAN tends to spread a hole, and to distort the film too little about it. It may find none where a hybrid would, and the hybrids' single points may bind one too weakly. That, or a missed form, would make the correlation energy U too low. A formation energy has the Fermi level at the same method's conduction edge, counts N from ½N₂ and O from ½O₂ at rest, and has Kumagai and Oba's correction for a charge's images. A level (q/q′) is the Fermi level at which those charges' lowest forms tie. Unless they say otherwise, levels are counted from the same method's conduction edge in the perfect cell, with its atoms at rest, so a positive one is in the band. The valence edge is that cell's highest filled level, and a level under it means that the holes would rather be in the band. Two charges' forms may lie at different places, and what is calculated from both then includes the energy of that move. A site that has no such form, as one that traps nothing, has no value. Two sites that lead to one form count once. The methods share their sites, so they can agree on a difference that is only the sites' scatter. At 30 sites of ten such defects in three compositions, r²SCAN's search was repeated with up to twice the starts and other random shakes. Of their 55 forms, 51 kept their energy within 0.05 eV. The other four differed by 0.3 to 0.5 eV (20 to 35% of r²SCAN's mean gap), two each way, so a search can miss a lower form. In cells four times as large, relaxed again in r²SCAN at the lower cutoff and with no new search, 55 formation energies moved by 0.13 eV, and 39 levels by 0.12 (root mean squares; both about 9% of that gap). Those of charged added O, of two holes and of two trapped electrons moved by up to 0.5. At the same structures, 16 r²SCAN levels differed in VASP by 0.04 eV, and 47 formation energies by 0.08 (root mean squares; 3 and 6% of that gap). From each method's conduction edge, 27 two-electron levels of added O, and of N, F or Cl in an O's place, lay on average 0.60 eV higher in r²SCAN than in the RPA with G₀W₀'s edge, and 0.42 higher in HSE06 (20 and 14% of G₀W₀'s gap). DD-PBE0's and HISS's differed from the RPA's by 2 and 4% of it (root mean squares). No energy or level of this defect in an amorphous film was compared with a measurement, so those and their trends with composition are unchecked. In crystals, the enthalpies of making Zn₃N₂, GaN and InN from their metals' oxides and N₂, with O₂ given off, were compared with measured ones, at 298 K and with r²SCAN's harmonic modes. HSE06's were 8% too low (0.39 eV for each N; a root mean square), which misses our bar of 0.2 eV, DD-PBE0's 8%, r²SCAN's 6% and HISS's 3%. HSE06's changes between metals were off by 22% of the measured changes, within our bar of 50%. In crystalline ZnO, the (0/−1) level's depth under the conduction edge was compared with a measured optical threshold. HSE06's was 45% too shallow (0.95 eV), which misses our bar of 0.3 eV, r²SCAN's 72%, DD-PBE0's 30% and HISS's 27%, though a threshold can overstate a level's depth. There HSE06 puts most of the neutral form's hole on N, as is observed. The level's change between oxides is unchecked. HSE06's gap of amorphous InGaZnO₄ is 21% under measured ones, and DD-PBE0's and HISS's are 8 to 9% over."], "members": [{"member": "In:Ga:Zn = 2:1:3, cooled at 10 K/ps", "note": "Over 14 of 14 sites, with a standard error of about 0.08.", "r²SCAN": 0.69, "HSE06": 1.63, "DD-PBE0": 2.07, "HISS": 2.14, "HSE06, relaxed": 1.65}, {"member": "In:Ga:Zn = 5:1:3, cooled at 10 K/ps", "note": "Over 11 of 12 sites, with a standard error of about 0.07.", "r²SCAN": 0.64, "HSE06": 1.57, "DD-PBE0": 1.99, "HISS": 2.11, "HSE06, relaxed": 1.59}], "agreement": {"margin": 0.12, "all methods": {"on_each_member's_sign": {"agree": 2, "disagree": 0}, "on_each_pair's_order": {"agree": 0, "disagree": 0, "too_close_to_tell": 1}}, "HSE06 against r²SCAN": {"on_each_member's_sign": {"agree": 2, "disagree": 0}, "on_each_pair's_order": {"agree": 0, "disagree": 0, "too_close_to_tell": 1}, "mean_difference": 0.935, "mean_absolute_difference_as_percent_of_the_mean_size": 140.6, "mean_absolute_difference_in_changes_between_members_as_percent_of_their_mean_size": null}, "DD-PBE0 against r²SCAN": {"on_each_member's_sign": {"agree": 2, "disagree": 0}, "on_each_pair's_order": {"agree": 0, "disagree": 0, "too_close_to_tell": 1}, "mean_difference": 1.36, "mean_absolute_difference_as_percent_of_the_mean_size": 205.3, "mean_absolute_difference_in_changes_between_members_as_percent_of_their_mean_size": null}, "HISS against r²SCAN": {"on_each_member's_sign": {"agree": 2, "disagree": 0}, "on_each_pair's_order": {"agree": 0, "disagree": 0, "too_close_to_tell": 1}, "mean_difference": 1.46, "mean_absolute_difference_as_percent_of_the_mean_size": 219.5, "mean_absolute_difference_in_changes_between_members_as_percent_of_their_mean_size": null}, "HSE06, relaxed against r²SCAN": {"on_each_member's_sign": {"agree": 2, "disagree": 0}, "on_each_pair's_order": {"agree": 0, "disagree": 0, "too_close_to_tell": 1}, "mean_difference": 0.955, "mean_absolute_difference_as_percent_of_the_mean_size": 143.6, "mean_absolute_difference_in_changes_between_members_as_percent_of_their_mean_size": null}}}, {"quantity": "the mean over sites of the level (+1/0) over the valence edge, in eV", "methods_and_checks": ["Plane-wave PAW DFT in our DFT code, in periodic amorphous cells of about 72 metal atoms that a learned potential quenched and r²SCAN relaxed. r²SCAN found the structures, and the hybrids are single points there. DD-PBE0 has 1/ε∞ of exact exchange, and HISS is a double range-separated hybrid. Each site is an O that was chosen at random, apart from its cell's others. \"HSE06, relaxed\" is no single point, but has each structure converged again in HSE06. At each charge DFT relaxed starting structures about the site. Where a first round of those gave a form of the wanted sort, with an even number of electrons, a learned potential proposed more. The lowest form of that sort was taken, which needn't be the lowest in the cell. Where hops were searched, it then settled, step by step, into any lower minimum that it reaches with its charge kept, either over less than 0.2 eV or, if that minimum is no hop away, by a way no higher than its lowest hop. The film wasn't annealed about it. At −1 it's the ion N³⁻ at the chosen O's site, or within 2.5 Å of it. At 0 that N has one hole, and at +1 it's bonded to a neighbouring O, wherever the two then lie. A lone N with two holes, or one that is bonded to several O, wasn't searched. A single hole counts as trapped if two atoms have at least 0.45 of its spin in r²SCAN, by Hirshfeld's moments. r²SCAN tends to spread a hole, and to distort the film too little about it. It may find none where a hybrid would, and the hybrids' single points may bind one too weakly. That, or a missed form, would make the correlation energy U too low. A formation energy has the Fermi level at the same method's conduction edge, counts N from ½N₂ and O from ½O₂ at rest, and has Kumagai and Oba's correction for a charge's images. A level (q/q′) is the Fermi level at which those charges' lowest forms tie. Unless they say otherwise, levels are counted from the same method's conduction edge in the perfect cell, with its atoms at rest, so a positive one is in the band. The valence edge is that cell's highest filled level, and a level under it means that the holes would rather be in the band. Two charges' forms may lie at different places, and what is calculated from both then includes the energy of that move. A site that has no such form, as one that traps nothing, has no value. Two sites that lead to one form count once. The methods share their sites, so they can agree on a difference that is only the sites' scatter. At 30 sites of ten such defects in three compositions, r²SCAN's search was repeated with up to twice the starts and other random shakes. Of their 55 forms, 51 kept their energy within 0.05 eV. The other four differed by 0.3 to 0.5 eV (20 to 35% of r²SCAN's mean gap), two each way, so a search can miss a lower form. In cells four times as large, relaxed again in r²SCAN at the lower cutoff and with no new search, 55 formation energies moved by 0.13 eV, and 39 levels by 0.12 (root mean squares; both about 9% of that gap). Those of charged added O, of two holes and of two trapped electrons moved by up to 0.5. At the same structures, 16 r²SCAN levels differed in VASP by 0.04 eV, and 47 formation energies by 0.08 (root mean squares; 3 and 6% of that gap). From each method's conduction edge, 27 two-electron levels of added O, and of N, F or Cl in an O's place, lay on average 0.60 eV higher in r²SCAN than in the RPA with G₀W₀'s edge, and 0.42 higher in HSE06 (20 and 14% of G₀W₀'s gap). DD-PBE0's and HISS's differed from the RPA's by 2 and 4% of it (root mean squares). No energy or level of this defect in an amorphous film was compared with a measurement, so those and their trends with composition are unchecked. In crystals, the enthalpies of making Zn₃N₂, GaN and InN from their metals' oxides and N₂, with O₂ given off, were compared with measured ones, at 298 K and with r²SCAN's harmonic modes. HSE06's were 8% too low (0.39 eV for each N; a root mean square), which misses our bar of 0.2 eV, DD-PBE0's 8%, r²SCAN's 6% and HISS's 3%. HSE06's changes between metals were off by 22% of the measured changes, within our bar of 50%. In crystalline ZnO, the (0/−1) level's depth under the conduction edge was compared with a measured optical threshold. HSE06's was 45% too shallow (0.95 eV), which misses our bar of 0.3 eV, r²SCAN's 72%, DD-PBE0's 30% and HISS's 27%, though a threshold can overstate a level's depth. There HSE06 puts most of the neutral form's hole on N, as is observed. The level's change between oxides is unchecked. HSE06's gap of amorphous InGaZnO₄ is 21% under measured ones, and DD-PBE0's and HISS's are 8 to 9% over."], "members": [{"member": "In:Ga:Zn = 2:1:3, cooled at 10 K/ps", "note": "Over 12 of 14 sites, with a standard error of about 0.09.", "r²SCAN": 0.55, "HSE06": 1.65, "DD-PBE0": 2.08, "HISS": 2.01, "HSE06, relaxed": 1.67}, {"member": "In:Ga:Zn = 5:1:3, cooled at 10 K/ps", "note": "Over 11 of 12 sites, with a standard error of about 0.10.", "r²SCAN": 0.5, "HSE06": 1.6, "DD-PBE0": 2.01, "HISS": 2.05, "HSE06, relaxed": 1.61}], "agreement": {"margin": 0.15, "all methods": {"on_each_member's_sign": {"agree": 2, "disagree": 0}, "on_each_pair's_order": {"agree": 0, "disagree": 0, "too_close_to_tell": 1}}, "HSE06 against r²SCAN": {"on_each_member's_sign": {"agree": 2, "disagree": 0}, "on_each_pair's_order": {"agree": 0, "disagree": 0, "too_close_to_tell": 1}, "mean_difference": 1.1, "mean_absolute_difference_as_percent_of_the_mean_size": 209.5, "mean_absolute_difference_in_changes_between_members_as_percent_of_their_mean_size": null}, "DD-PBE0 against r²SCAN": {"on_each_member's_sign": {"agree": 2, "disagree": 0}, "on_each_pair's_order": {"agree": 0, "disagree": 0, "too_close_to_tell": 1}, "mean_difference": 1.52, "mean_absolute_difference_as_percent_of_the_mean_size": 289.5, "mean_absolute_difference_in_changes_between_members_as_percent_of_their_mean_size": null}, "HISS against r²SCAN": {"on_each_member's_sign": {"agree": 2, "disagree": 0}, "on_each_pair's_order": {"agree": 0, "disagree": 0, "too_close_to_tell": 1}, "mean_difference": 1.5, "mean_absolute_difference_as_percent_of_the_mean_size": 286.7, "mean_absolute_difference_in_changes_between_members_as_percent_of_their_mean_size": null}, "HSE06, relaxed against r²SCAN": {"on_each_member's_sign": {"agree": 2, "disagree": 0}, "on_each_pair's_order": {"agree": 0, "disagree": 0, "too_close_to_tell": 1}, "mean_difference": 1.11, "mean_absolute_difference_as_percent_of_the_mean_size": 212.4, "mean_absolute_difference_in_changes_between_members_as_percent_of_their_mean_size": null}}}, {"quantity": "the mean over sites of the level (0/−1) over the valence edge, in eV", "methods_and_checks": ["Plane-wave PAW DFT in our DFT code, in periodic amorphous cells of about 72 metal atoms that a learned potential quenched and r²SCAN relaxed. r²SCAN found the structures, and the hybrids are single points there. DD-PBE0 has 1/ε∞ of exact exchange, and HISS is a double range-separated hybrid. Each site is an O that was chosen at random, apart from its cell's others. \"HSE06, relaxed\" is no single point, but has each structure converged again in HSE06. At each charge DFT relaxed starting structures about the site. Where a first round of those gave a form of the wanted sort, with an even number of electrons, a learned potential proposed more. The lowest form of that sort was taken, which needn't be the lowest in the cell. Where hops were searched, it then settled, step by step, into any lower minimum that it reaches with its charge kept, either over less than 0.2 eV or, if that minimum is no hop away, by a way no higher than its lowest hop. The film wasn't annealed about it. At −1 it's the ion N³⁻ at the chosen O's site, or within 2.5 Å of it. At 0 that N has one hole, and at +1 it's bonded to a neighbouring O, wherever the two then lie. A lone N with two holes, or one that is bonded to several O, wasn't searched. A single hole counts as trapped if two atoms have at least 0.45 of its spin in r²SCAN, by Hirshfeld's moments. r²SCAN tends to spread a hole, and to distort the film too little about it. It may find none where a hybrid would, and the hybrids' single points may bind one too weakly. That, or a missed form, would make the correlation energy U too low. A formation energy has the Fermi level at the same method's conduction edge, counts N from ½N₂ and O from ½O₂ at rest, and has Kumagai and Oba's correction for a charge's images. A level (q/q′) is the Fermi level at which those charges' lowest forms tie. Unless they say otherwise, levels are counted from the same method's conduction edge in the perfect cell, with its atoms at rest, so a positive one is in the band. The valence edge is that cell's highest filled level, and a level under it means that the holes would rather be in the band. Two charges' forms may lie at different places, and what is calculated from both then includes the energy of that move. A site that has no such form, as one that traps nothing, has no value. Two sites that lead to one form count once. The methods share their sites, so they can agree on a difference that is only the sites' scatter. At 30 sites of ten such defects in three compositions, r²SCAN's search was repeated with up to twice the starts and other random shakes. Of their 55 forms, 51 kept their energy within 0.05 eV. The other four differed by 0.3 to 0.5 eV (20 to 35% of r²SCAN's mean gap), two each way, so a search can miss a lower form. In cells four times as large, relaxed again in r²SCAN at the lower cutoff and with no new search, 55 formation energies moved by 0.13 eV, and 39 levels by 0.12 (root mean squares; both about 9% of that gap). Those of charged added O, of two holes and of two trapped electrons moved by up to 0.5. At the same structures, 16 r²SCAN levels differed in VASP by 0.04 eV, and 47 formation energies by 0.08 (root mean squares; 3 and 6% of that gap). From each method's conduction edge, 27 two-electron levels of added O, and of N, F or Cl in an O's place, lay on average 0.60 eV higher in r²SCAN than in the RPA with G₀W₀'s edge, and 0.42 higher in HSE06 (20 and 14% of G₀W₀'s gap). DD-PBE0's and HISS's differed from the RPA's by 2 and 4% of it (root mean squares). No energy or level of this defect in an amorphous film was compared with a measurement, so those and their trends with composition are unchecked. In crystals, the enthalpies of making Zn₃N₂, GaN and InN from their metals' oxides and N₂, with O₂ given off, were compared with measured ones, at 298 K and with r²SCAN's harmonic modes. HSE06's were 8% too low (0.39 eV for each N; a root mean square), which misses our bar of 0.2 eV, DD-PBE0's 8%, r²SCAN's 6% and HISS's 3%. HSE06's changes between metals were off by 22% of the measured changes, within our bar of 50%. In crystalline ZnO, the (0/−1) level's depth under the conduction edge was compared with a measured optical threshold. HSE06's was 45% too shallow (0.95 eV), which misses our bar of 0.3 eV, r²SCAN's 72%, DD-PBE0's 30% and HISS's 27%, though a threshold can overstate a level's depth. There HSE06 puts most of the neutral form's hole on N, as is observed. The level's change between oxides is unchecked. HSE06's gap of amorphous InGaZnO₄ is 21% under measured ones, and DD-PBE0's and HISS's are 8 to 9% over."], "members": [{"member": "In:Ga:Zn = 2:1:3, cooled at 10 K/ps", "note": "Over 12 of 14 sites, with a standard error of about 0.12.", "r²SCAN": 0.81, "HSE06": 1.58, "DD-PBE0": 2.04, "HISS": 2.23, "HSE06, relaxed": 1.61}, {"member": "In:Ga:Zn = 5:1:3, cooled at 10 K/ps", "note": "Over 10 of 12 sites, with a standard error of about 0.15.", "r²SCAN": 0.8, "HSE06": 1.56, "DD-PBE0": 1.98, "HISS": 2.18, "HSE06, relaxed": 1.58}], "agreement": {"margin": 0.22, "all methods": {"on_each_member's_sign": {"agree": 2, "disagree": 0}, "on_each_pair's_order": {"agree": 0, "disagree": 0, "too_close_to_tell": 1}}, "HSE06 against r²SCAN": {"on_each_member's_sign": {"agree": 2, "disagree": 0}, "on_each_pair's_order": {"agree": 0, "disagree": 0, "too_close_to_tell": 1}, "mean_difference": 0.765, "mean_absolute_difference_as_percent_of_the_mean_size": 95.0, "mean_absolute_difference_in_changes_between_members_as_percent_of_their_mean_size": null}, "DD-PBE0 against r²SCAN": {"on_each_member's_sign": {"agree": 2, "disagree": 0}, "on_each_pair's_order": {"agree": 0, "disagree": 0, "too_close_to_tell": 1}, "mean_difference": 1.21, "mean_absolute_difference_as_percent_of_the_mean_size": 149.7, "mean_absolute_difference_in_changes_between_members_as_percent_of_their_mean_size": null}, "HISS against r²SCAN": {"on_each_member's_sign": {"agree": 2, "disagree": 0}, "on_each_pair's_order": {"agree": 0, "disagree": 0, "too_close_to_tell": 1}, "mean_difference": 1.4, "mean_absolute_difference_as_percent_of_the_mean_size": 173.9, "mean_absolute_difference_in_changes_between_members_as_percent_of_their_mean_size": null}, "HSE06, relaxed against r²SCAN": {"on_each_member's_sign": {"agree": 2, "disagree": 0}, "on_each_pair's_order": {"agree": 0, "disagree": 0, "too_close_to_tell": 1}, "mean_difference": 0.79, "mean_absolute_difference_as_percent_of_the_mean_size": 98.1, "mean_absolute_difference_in_changes_between_members_as_percent_of_their_mean_size": null}}}, {"quantity": "the mean over sites of the correlation energy U, which is the second electron's level less the first's, in eV", "methods_and_checks": ["Plane-wave PAW DFT in our DFT code, in periodic amorphous cells of about 72 metal atoms that a learned potential quenched and r²SCAN relaxed. r²SCAN found the structures, and the hybrids are single points there. DD-PBE0 has 1/ε∞ of exact exchange, and HISS is a double range-separated hybrid. Each site is an O that was chosen at random, apart from its cell's others. \"HSE06, relaxed\" is no single point, but has each structure converged again in HSE06. At each charge DFT relaxed starting structures about the site. Where a first round of those gave a form of the wanted sort, with an even number of electrons, a learned potential proposed more. The lowest form of that sort was taken, which needn't be the lowest in the cell. Where hops were searched, it then settled, step by step, into any lower minimum that it reaches with its charge kept, either over less than 0.2 eV or, if that minimum is no hop away, by a way no higher than its lowest hop. The film wasn't annealed about it. At −1 it's the ion N³⁻ at the chosen O's site, or within 2.5 Å of it. At 0 that N has one hole, and at +1 it's bonded to a neighbouring O, wherever the two then lie. A lone N with two holes, or one that is bonded to several O, wasn't searched. A single hole counts as trapped if two atoms have at least 0.45 of its spin in r²SCAN, by Hirshfeld's moments. r²SCAN tends to spread a hole, and to distort the film too little about it. It may find none where a hybrid would, and the hybrids' single points may bind one too weakly. That, or a missed form, would make the correlation energy U too low. A formation energy has the Fermi level at the same method's conduction edge, counts N from ½N₂ and O from ½O₂ at rest, and has Kumagai and Oba's correction for a charge's images. A level (q/q′) is the Fermi level at which those charges' lowest forms tie. Unless they say otherwise, levels are counted from the same method's conduction edge in the perfect cell, with its atoms at rest, so a positive one is in the band. The valence edge is that cell's highest filled level, and a level under it means that the holes would rather be in the band. Two charges' forms may lie at different places, and what is calculated from both then includes the energy of that move. A site that has no such form, as one that traps nothing, has no value. Two sites that lead to one form count once. The methods share their sites, so they can agree on a difference that is only the sites' scatter. At 30 sites of ten such defects in three compositions, r²SCAN's search was repeated with up to twice the starts and other random shakes. Of their 55 forms, 51 kept their energy within 0.05 eV. The other four differed by 0.3 to 0.5 eV (20 to 35% of r²SCAN's mean gap), two each way, so a search can miss a lower form. In cells four times as large, relaxed again in r²SCAN at the lower cutoff and with no new search, 55 formation energies moved by 0.13 eV, and 39 levels by 0.12 (root mean squares; both about 9% of that gap). Those of charged added O, of two holes and of two trapped electrons moved by up to 0.5. At the same structures, 16 r²SCAN levels differed in VASP by 0.04 eV, and 47 formation energies by 0.08 (root mean squares; 3 and 6% of that gap). From each method's conduction edge, 27 two-electron levels of added O, and of N, F or Cl in an O's place, lay on average 0.60 eV higher in r²SCAN than in the RPA with G₀W₀'s edge, and 0.42 higher in HSE06 (20 and 14% of G₀W₀'s gap). DD-PBE0's and HISS's differed from the RPA's by 2 and 4% of it (root mean squares). No energy or level of this defect in an amorphous film was compared with a measurement, so those and their trends with composition are unchecked. In crystals, the enthalpies of making Zn₃N₂, GaN and InN from their metals' oxides and N₂, with O₂ given off, were compared with measured ones, at 298 K and with r²SCAN's harmonic modes. HSE06's were 8% too low (0.39 eV for each N; a root mean square), which misses our bar of 0.2 eV, DD-PBE0's 8%, r²SCAN's 6% and HISS's 3%. HSE06's changes between metals were off by 22% of the measured changes, within our bar of 50%. In crystalline ZnO, the (0/−1) level's depth under the conduction edge was compared with a measured optical threshold. HSE06's was 45% too shallow (0.95 eV), which misses our bar of 0.3 eV, r²SCAN's 72%, DD-PBE0's 30% and HISS's 27%, though a threshold can overstate a level's depth. There HSE06 puts most of the neutral form's hole on N, as is observed. The level's change between oxides is unchecked. HSE06's gap of amorphous InGaZnO₄ is 21% under measured ones, and DD-PBE0's and HISS's are 8 to 9% over."], "members": [{"member": "In:Ga:Zn = 2:1:3, cooled at 10 K/ps", "note": "Over 12 of 14 sites, with a standard error of about 0.09.", "r²SCAN": 0.25, "HSE06": -0.07, "DD-PBE0": -0.04, "HISS": 0.22, "HSE06, relaxed": -0.06}, {"member": "In:Ga:Zn = 5:1:3, cooled at 10 K/ps", "note": "Over 10 of 12 sites, with a standard error of about 0.22.", "r²SCAN": 0.31, "HSE06": -0.03, "DD-PBE0": -0.02, "HISS": 0.13, "HSE06, relaxed": -0.03}], "agreement": {"margin": 0.31, "all methods": {"on_each_member's_sign": {"agree": 0, "disagree": 0, "too_close_to_tell": 2}, "on_each_pair's_order": {"agree": 0, "disagree": 0, "too_close_to_tell": 1}}, "HSE06 against r²SCAN": {"on_each_member's_sign": {"agree": 0, "disagree": 0, "too_close_to_tell": 2}, "on_each_pair's_order": {"agree": 0, "disagree": 0, "too_close_to_tell": 1}, "mean_difference": -0.33, "mean_absolute_difference_as_percent_of_the_mean_size": null, "mean_absolute_difference_in_changes_between_members_as_percent_of_their_mean_size": null}, "DD-PBE0 against r²SCAN": {"on_each_member's_sign": {"agree": 0, "disagree": 0, "too_close_to_tell": 2}, "on_each_pair's_order": {"agree": 0, "disagree": 0, "too_close_to_tell": 1}, "mean_difference": -0.31, "mean_absolute_difference_as_percent_of_the_mean_size": null, "mean_absolute_difference_in_changes_between_members_as_percent_of_their_mean_size": null}, "HISS against r²SCAN": {"on_each_member's_sign": {"agree": 0, "disagree": 0, "too_close_to_tell": 2}, "on_each_pair's_order": {"agree": 0, "disagree": 0, "too_close_to_tell": 1}, "mean_difference": -0.105, "mean_absolute_difference_as_percent_of_the_mean_size": null, "mean_absolute_difference_in_changes_between_members_as_percent_of_their_mean_size": null}, "HSE06, relaxed against r²SCAN": {"on_each_member's_sign": {"agree": 0, "disagree": 0, "too_close_to_tell": 2}, "on_each_pair's_order": {"agree": 0, "disagree": 0, "too_close_to_tell": 1}, "mean_difference": -0.325, "mean_absolute_difference_as_percent_of_the_mean_size": null, "mean_absolute_difference_in_changes_between_members_as_percent_of_their_mean_size": null}}}, {"quantity": "the mean over sites of the formation energy at charge +1, in eV", "methods_and_checks": ["Plane-wave PAW DFT in our DFT code, in periodic amorphous cells of about 72 metal atoms that a learned potential quenched and r²SCAN relaxed. r²SCAN found the structures, and the hybrids are single points there. DD-PBE0 has 1/ε∞ of exact exchange, and HISS is a double range-separated hybrid. Each site is an O that was chosen at random, apart from its cell's others. \"HSE06, relaxed\" is no single point, but has each structure converged again in HSE06. At each charge DFT relaxed starting structures about the site. Where a first round of those gave a form of the wanted sort, with an even number of electrons, a learned potential proposed more. The lowest form of that sort was taken, which needn't be the lowest in the cell. Where hops were searched, it then settled, step by step, into any lower minimum that it reaches with its charge kept, either over less than 0.2 eV or, if that minimum is no hop away, by a way no higher than its lowest hop. The film wasn't annealed about it. At −1 it's the ion N³⁻ at the chosen O's site, or within 2.5 Å of it. At 0 that N has one hole, and at +1 it's bonded to a neighbouring O, wherever the two then lie. A lone N with two holes, or one that is bonded to several O, wasn't searched. A single hole counts as trapped if two atoms have at least 0.45 of its spin in r²SCAN, by Hirshfeld's moments. r²SCAN tends to spread a hole, and to distort the film too little about it. It may find none where a hybrid would, and the hybrids' single points may bind one too weakly. That, or a missed form, would make the correlation energy U too low. A formation energy has the Fermi level at the same method's conduction edge, counts N from ½N₂ and O from ½O₂ at rest, and has Kumagai and Oba's correction for a charge's images. A level (q/q′) is the Fermi level at which those charges' lowest forms tie. Unless they say otherwise, levels are counted from the same method's conduction edge in the perfect cell, with its atoms at rest, so a positive one is in the band. The valence edge is that cell's highest filled level, and a level under it means that the holes would rather be in the band. Two charges' forms may lie at different places, and what is calculated from both then includes the energy of that move. A site that has no such form, as one that traps nothing, has no value. Two sites that lead to one form count once. The methods share their sites, so they can agree on a difference that is only the sites' scatter. At 30 sites of ten such defects in three compositions, r²SCAN's search was repeated with up to twice the starts and other random shakes. Of their 55 forms, 51 kept their energy within 0.05 eV. The other four differed by 0.3 to 0.5 eV (20 to 35% of r²SCAN's mean gap), two each way, so a search can miss a lower form. In cells four times as large, relaxed again in r²SCAN at the lower cutoff and with no new search, 55 formation energies moved by 0.13 eV, and 39 levels by 0.12 (root mean squares; both about 9% of that gap). Those of charged added O, of two holes and of two trapped electrons moved by up to 0.5. At the same structures, 16 r²SCAN levels differed in VASP by 0.04 eV, and 47 formation energies by 0.08 (root mean squares; 3 and 6% of that gap). From each method's conduction edge, 27 two-electron levels of added O, and of N, F or Cl in an O's place, lay on average 0.60 eV higher in r²SCAN than in the RPA with G₀W₀'s edge, and 0.42 higher in HSE06 (20 and 14% of G₀W₀'s gap). DD-PBE0's and HISS's differed from the RPA's by 2 and 4% of it (root mean squares). No energy or level of this defect in an amorphous film was compared with a measurement, so those and their trends with composition are unchecked. In crystals, the enthalpies of making Zn₃N₂, GaN and InN from their metals' oxides and N₂, with O₂ given off, were compared with measured ones, at 298 K and with r²SCAN's harmonic modes. HSE06's were 8% too low (0.39 eV for each N; a root mean square), which misses our bar of 0.2 eV, DD-PBE0's 8%, r²SCAN's 6% and HISS's 3%. HSE06's changes between metals were off by 22% of the measured changes, within our bar of 50%. In crystalline ZnO, the (0/−1) level's depth under the conduction edge was compared with a measured optical threshold. HSE06's was 45% too shallow (0.95 eV), which misses our bar of 0.3 eV, r²SCAN's 72%, DD-PBE0's 30% and HISS's 27%, though a threshold can overstate a level's depth. There HSE06 puts most of the neutral form's hole on N, as is observed. The level's change between oxides is unchecked. HSE06's gap of amorphous InGaZnO₄ is 21% under measured ones, and DD-PBE0's and HISS's are 8 to 9% over."], "members": [{"member": "In:Ga:Zn = 2:1:3, cooled at 10 K/ps", "note": "Over 14 of 14 sites, with a standard error of about 0.14.", "r²SCAN": 5.11, "HSE06": 5.23, "DD-PBE0": 5.59, "HISS": 5.86, "HSE06, relaxed": 5.25}, {"member": "In:Ga:Zn = 5:1:3, cooled at 10 K/ps", "note": "Over 12 of 12 sites, with a standard error of about 0.12.", "r²SCAN": 5.16, "HSE06": 5.23, "DD-PBE0": 5.57, "HISS": 5.82, "HSE06, relaxed": 5.26}], "agreement": {"margin": 0.19, "all methods": {"on_each_member's_sign": {"agree": 2, "disagree": 0}, "on_each_pair's_order": {"agree": 0, "disagree": 0, "too_close_to_tell": 1}}, "HSE06 against r²SCAN": {"on_each_member's_sign": {"agree": 2, "disagree": 0}, "on_each_pair's_order": {"agree": 0, "disagree": 0, "too_close_to_tell": 1}, "mean_difference": 0.095, "mean_absolute_difference_as_percent_of_the_mean_size": 1.9, "mean_absolute_difference_in_changes_between_members_as_percent_of_their_mean_size": null}, "DD-PBE0 against r²SCAN": {"on_each_member's_sign": {"agree": 2, "disagree": 0}, "on_each_pair's_order": {"agree": 0, "disagree": 0, "too_close_to_tell": 1}, "mean_difference": 0.445, "mean_absolute_difference_as_percent_of_the_mean_size": 8.7, "mean_absolute_difference_in_changes_between_members_as_percent_of_their_mean_size": null}, "HISS against r²SCAN": {"on_each_member's_sign": {"agree": 2, "disagree": 0}, "on_each_pair's_order": {"agree": 0, "disagree": 0, "too_close_to_tell": 1}, "mean_difference": 0.705, "mean_absolute_difference_as_percent_of_the_mean_size": 13.7, "mean_absolute_difference_in_changes_between_members_as_percent_of_their_mean_size": null}, "HSE06, relaxed against r²SCAN": {"on_each_member's_sign": {"agree": 2, "disagree": 0}, "on_each_pair's_order": {"agree": 0, "disagree": 0, "too_close_to_tell": 1}, "mean_difference": 0.12, "mean_absolute_difference_as_percent_of_the_mean_size": 2.3, "mean_absolute_difference_in_changes_between_members_as_percent_of_their_mean_size": null}}}, {"quantity": "the mean over sites of the formation energy at charge 0, in eV", "methods_and_checks": ["Plane-wave PAW DFT in our DFT code, in periodic amorphous cells of about 72 metal atoms that a learned potential quenched and r²SCAN relaxed. r²SCAN found the structures, and the hybrids are single points there. DD-PBE0 has 1/ε∞ of exact exchange, and HISS is a double range-separated hybrid. Each site is an O that was chosen at random, apart from its cell's others. \"HSE06, relaxed\" is no single point, but has each structure converged again in HSE06. At each charge DFT relaxed starting structures about the site. Where a first round of those gave a form of the wanted sort, with an even number of electrons, a learned potential proposed more. The lowest form of that sort was taken, which needn't be the lowest in the cell. Where hops were searched, it then settled, step by step, into any lower minimum that it reaches with its charge kept, either over less than 0.2 eV or, if that minimum is no hop away, by a way no higher than its lowest hop. The film wasn't annealed about it. At −1 it's the ion N³⁻ at the chosen O's site, or within 2.5 Å of it. At 0 that N has one hole, and at +1 it's bonded to a neighbouring O, wherever the two then lie. A lone N with two holes, or one that is bonded to several O, wasn't searched. A single hole counts as trapped if two atoms have at least 0.45 of its spin in r²SCAN, by Hirshfeld's moments. r²SCAN tends to spread a hole, and to distort the film too little about it. It may find none where a hybrid would, and the hybrids' single points may bind one too weakly. That, or a missed form, would make the correlation energy U too low. A formation energy has the Fermi level at the same method's conduction edge, counts N from ½N₂ and O from ½O₂ at rest, and has Kumagai and Oba's correction for a charge's images. A level (q/q′) is the Fermi level at which those charges' lowest forms tie. Unless they say otherwise, levels are counted from the same method's conduction edge in the perfect cell, with its atoms at rest, so a positive one is in the band. The valence edge is that cell's highest filled level, and a level under it means that the holes would rather be in the band. Two charges' forms may lie at different places, and what is calculated from both then includes the energy of that move. A site that has no such form, as one that traps nothing, has no value. Two sites that lead to one form count once. The methods share their sites, so they can agree on a difference that is only the sites' scatter. At 30 sites of ten such defects in three compositions, r²SCAN's search was repeated with up to twice the starts and other random shakes. Of their 55 forms, 51 kept their energy within 0.05 eV. The other four differed by 0.3 to 0.5 eV (20 to 35% of r²SCAN's mean gap), two each way, so a search can miss a lower form. In cells four times as large, relaxed again in r²SCAN at the lower cutoff and with no new search, 55 formation energies moved by 0.13 eV, and 39 levels by 0.12 (root mean squares; both about 9% of that gap). Those of charged added O, of two holes and of two trapped electrons moved by up to 0.5. At the same structures, 16 r²SCAN levels differed in VASP by 0.04 eV, and 47 formation energies by 0.08 (root mean squares; 3 and 6% of that gap). From each method's conduction edge, 27 two-electron levels of added O, and of N, F or Cl in an O's place, lay on average 0.60 eV higher in r²SCAN than in the RPA with G₀W₀'s edge, and 0.42 higher in HSE06 (20 and 14% of G₀W₀'s gap). DD-PBE0's and HISS's differed from the RPA's by 2 and 4% of it (root mean squares). No energy or level of this defect in an amorphous film was compared with a measurement, so those and their trends with composition are unchecked. In crystals, the enthalpies of making Zn₃N₂, GaN and InN from their metals' oxides and N₂, with O₂ given off, were compared with measured ones, at 298 K and with r²SCAN's harmonic modes. HSE06's were 8% too low (0.39 eV for each N; a root mean square), which misses our bar of 0.2 eV, DD-PBE0's 8%, r²SCAN's 6% and HISS's 3%. HSE06's changes between metals were off by 22% of the measured changes, within our bar of 50%. In crystalline ZnO, the (0/−1) level's depth under the conduction edge was compared with a measured optical threshold. HSE06's was 45% too shallow (0.95 eV), which misses our bar of 0.3 eV, r²SCAN's 72%, DD-PBE0's 30% and HISS's 27%, though a threshold can overstate a level's depth. There HSE06 puts most of the neutral form's hole on N, as is observed. The level's change between oxides is unchecked. HSE06's gap of amorphous InGaZnO₄ is 21% under measured ones, and DD-PBE0's and HISS's are 8 to 9% over."], "members": [{"member": "In:Ga:Zn = 2:1:3, cooled at 10 K/ps", "note": "Over 12 of 14 sites, with a standard error of about 0.06.", "r²SCAN": 4.6, "HSE06": 4.72, "DD-PBE0": 4.73, "HISS": 4.82, "HSE06, relaxed": 4.71}, {"member": "In:Ga:Zn = 5:1:3, cooled at 10 K/ps", "note": "Over 11 of 12 sites, with a standard error of about 0.08.", "r²SCAN": 4.61, "HSE06": 4.72, "DD-PBE0": 4.73, "HISS": 4.85, "HSE06, relaxed": 4.71}], "agreement": {"margin": 0.11, "all methods": {"on_each_member's_sign": {"agree": 2, "disagree": 0}, "on_each_pair's_order": {"agree": 0, "disagree": 0, "too_close_to_tell": 1}}, "HSE06 against r²SCAN": {"on_each_member's_sign": {"agree": 2, "disagree": 0}, "on_each_pair's_order": {"agree": 0, "disagree": 0, "too_close_to_tell": 1}, "mean_difference": 0.115, "mean_absolute_difference_as_percent_of_the_mean_size": 2.5, "mean_absolute_difference_in_changes_between_members_as_percent_of_their_mean_size": null}, "DD-PBE0 against r²SCAN": {"on_each_member's_sign": {"agree": 2, "disagree": 0}, "on_each_pair's_order": {"agree": 0, "disagree": 0, "too_close_to_tell": 1}, "mean_difference": 0.125, "mean_absolute_difference_as_percent_of_the_mean_size": 2.7, "mean_absolute_difference_in_changes_between_members_as_percent_of_their_mean_size": null}, "HISS against r²SCAN": {"on_each_member's_sign": {"agree": 2, "disagree": 0}, "on_each_pair's_order": {"agree": 0, "disagree": 0, "too_close_to_tell": 1}, "mean_difference": 0.23, "mean_absolute_difference_as_percent_of_the_mean_size": 5.0, "mean_absolute_difference_in_changes_between_members_as_percent_of_their_mean_size": null}, "HSE06, relaxed against r²SCAN": {"on_each_member's_sign": {"agree": 2, "disagree": 0}, "on_each_pair's_order": {"agree": 0, "disagree": 0, "too_close_to_tell": 1}, "mean_difference": 0.105, "mean_absolute_difference_as_percent_of_the_mean_size": 2.3, "mean_absolute_difference_in_changes_between_members_as_percent_of_their_mean_size": null}}}, {"quantity": "the mean over sites of the formation energy at charge −1, in eV", "methods_and_checks": ["Plane-wave PAW DFT in our DFT code, in periodic amorphous cells of about 72 metal atoms that a learned potential quenched and r²SCAN relaxed. r²SCAN found the structures, and the hybrids are single points there. DD-PBE0 has 1/ε∞ of exact exchange, and HISS is a double range-separated hybrid. Each site is an O that was chosen at random, apart from its cell's others. \"HSE06, relaxed\" is no single point, but has each structure converged again in HSE06. At each charge DFT relaxed starting structures about the site. Where a first round of those gave a form of the wanted sort, with an even number of electrons, a learned potential proposed more. The lowest form of that sort was taken, which needn't be the lowest in the cell. Where hops were searched, it then settled, step by step, into any lower minimum that it reaches with its charge kept, either over less than 0.2 eV or, if that minimum is no hop away, by a way no higher than its lowest hop. The film wasn't annealed about it. At −1 it's the ion N³⁻ at the chosen O's site, or within 2.5 Å of it. At 0 that N has one hole, and at +1 it's bonded to a neighbouring O, wherever the two then lie. A lone N with two holes, or one that is bonded to several O, wasn't searched. A single hole counts as trapped if two atoms have at least 0.45 of its spin in r²SCAN, by Hirshfeld's moments. r²SCAN tends to spread a hole, and to distort the film too little about it. It may find none where a hybrid would, and the hybrids' single points may bind one too weakly. That, or a missed form, would make the correlation energy U too low. A formation energy has the Fermi level at the same method's conduction edge, counts N from ½N₂ and O from ½O₂ at rest, and has Kumagai and Oba's correction for a charge's images. A level (q/q′) is the Fermi level at which those charges' lowest forms tie. Unless they say otherwise, levels are counted from the same method's conduction edge in the perfect cell, with its atoms at rest, so a positive one is in the band. The valence edge is that cell's highest filled level, and a level under it means that the holes would rather be in the band. Two charges' forms may lie at different places, and what is calculated from both then includes the energy of that move. A site that has no such form, as one that traps nothing, has no value. Two sites that lead to one form count once. The methods share their sites, so they can agree on a difference that is only the sites' scatter. At 30 sites of ten such defects in three compositions, r²SCAN's search was repeated with up to twice the starts and other random shakes. Of their 55 forms, 51 kept their energy within 0.05 eV. The other four differed by 0.3 to 0.5 eV (20 to 35% of r²SCAN's mean gap), two each way, so a search can miss a lower form. In cells four times as large, relaxed again in r²SCAN at the lower cutoff and with no new search, 55 formation energies moved by 0.13 eV, and 39 levels by 0.12 (root mean squares; both about 9% of that gap). Those of charged added O, of two holes and of two trapped electrons moved by up to 0.5. At the same structures, 16 r²SCAN levels differed in VASP by 0.04 eV, and 47 formation energies by 0.08 (root mean squares; 3 and 6% of that gap). From each method's conduction edge, 27 two-electron levels of added O, and of N, F or Cl in an O's place, lay on average 0.60 eV higher in r²SCAN than in the RPA with G₀W₀'s edge, and 0.42 higher in HSE06 (20 and 14% of G₀W₀'s gap). DD-PBE0's and HISS's differed from the RPA's by 2 and 4% of it (root mean squares). No energy or level of this defect in an amorphous film was compared with a measurement, so those and their trends with composition are unchecked. In crystals, the enthalpies of making Zn₃N₂, GaN and InN from their metals' oxides and N₂, with O₂ given off, were compared with measured ones, at 298 K and with r²SCAN's harmonic modes. HSE06's were 8% too low (0.39 eV for each N; a root mean square), which misses our bar of 0.2 eV, DD-PBE0's 8%, r²SCAN's 6% and HISS's 3%. HSE06's changes between metals were off by 22% of the measured changes, within our bar of 50%. In crystalline ZnO, the (0/−1) level's depth under the conduction edge was compared with a measured optical threshold. HSE06's was 45% too shallow (0.95 eV), which misses our bar of 0.3 eV, r²SCAN's 72%, DD-PBE0's 30% and HISS's 27%, though a threshold can overstate a level's depth. There HSE06 puts most of the neutral form's hole on N, as is observed. The level's change between oxides is unchecked. HSE06's gap of amorphous InGaZnO₄ is 21% under measured ones, and DD-PBE0's and HISS's are 8 to 9% over."], "members": [{"member": "In:Ga:Zn = 2:1:3, cooled at 10 K/ps", "note": "Over 14 of 14 sites, with a standard error of about 0.09.", "r²SCAN": 4.29, "HSE06": 4.07, "DD-PBE0": 3.75, "HISS": 3.92, "HSE06, relaxed": 4.03}, {"member": "In:Ga:Zn = 5:1:3, cooled at 10 K/ps", "note": "Over 11 of 12 sites, with a standard error of about 0.13.", "r²SCAN": 4.37, "HSE06": 4.18, "DD-PBE0": 3.88, "HISS": 4.02, "HSE06, relaxed": 4.14}], "agreement": {"margin": 0.18, "all methods": {"on_each_member's_sign": {"agree": 2, "disagree": 0}, "on_each_pair's_order": {"agree": 0, "disagree": 0, "too_close_to_tell": 1}}, "HSE06 against r²SCAN": {"on_each_member's_sign": {"agree": 2, "disagree": 0}, "on_each_pair's_order": {"agree": 0, "disagree": 0, "too_close_to_tell": 1}, "mean_difference": -0.205, "mean_absolute_difference_as_percent_of_the_mean_size": 4.7, "mean_absolute_difference_in_changes_between_members_as_percent_of_their_mean_size": null}, "DD-PBE0 against r²SCAN": {"on_each_member's_sign": {"agree": 2, "disagree": 0}, "on_each_pair's_order": {"agree": 0, "disagree": 0, "too_close_to_tell": 1}, "mean_difference": -0.515, "mean_absolute_difference_as_percent_of_the_mean_size": 11.9, "mean_absolute_difference_in_changes_between_members_as_percent_of_their_mean_size": null}, "HISS against r²SCAN": {"on_each_member's_sign": {"agree": 2, "disagree": 0}, "on_each_pair's_order": {"agree": 0, "disagree": 0, "too_close_to_tell": 1}, "mean_difference": -0.36, "mean_absolute_difference_as_percent_of_the_mean_size": 8.3, "mean_absolute_difference_in_changes_between_members_as_percent_of_their_mean_size": null}, "HSE06, relaxed against r²SCAN": {"on_each_member's_sign": {"agree": 2, "disagree": 0}, "on_each_pair's_order": {"agree": 0, "disagree": 0, "too_close_to_tell": 1}, "mean_difference": -0.245, "mean_absolute_difference_as_percent_of_the_mean_size": 5.7, "mean_absolute_difference_in_changes_between_members_as_percent_of_their_mean_size": null}}}, {"quantity": "the mean over sites of the energy of filling the same site's vacancy from ½N₂, from charge 0 to −1, with electrons at the conduction edge, in eV", "methods_and_checks": ["Plane-wave PAW DFT in our DFT code, in periodic amorphous cells of about 72 metal atoms that a learned potential quenched and r²SCAN relaxed. r²SCAN found the structures, and the hybrids are single points there. DD-PBE0 has 1/ε∞ of exact exchange, and HISS is a double range-separated hybrid. Each site is an O that was chosen at random, apart from its cell's others. \"HSE06, relaxed\" is no single point, but has each structure converged again in HSE06. At each charge DFT relaxed starting structures about the site. Where a first round of those gave a form of the wanted sort, with an even number of electrons, a learned potential proposed more. The lowest form of that sort was taken, which needn't be the lowest in the cell. Where hops were searched, it then settled, step by step, into any lower minimum that it reaches with its charge kept, either over less than 0.2 eV or, if that minimum is no hop away, by a way no higher than its lowest hop. The film wasn't annealed about it. At −1 it's the ion N³⁻ at the chosen O's site, or within 2.5 Å of it. At 0 that N has one hole, and at +1 it's bonded to a neighbouring O, wherever the two then lie. A lone N with two holes, or one that is bonded to several O, wasn't searched. A single hole counts as trapped if two atoms have at least 0.45 of its spin in r²SCAN, by Hirshfeld's moments. r²SCAN tends to spread a hole, and to distort the film too little about it. It may find none where a hybrid would, and the hybrids' single points may bind one too weakly. That, or a missed form, would make the correlation energy U too low. A formation energy has the Fermi level at the same method's conduction edge, counts N from ½N₂ and O from ½O₂ at rest, and has Kumagai and Oba's correction for a charge's images. A level (q/q′) is the Fermi level at which those charges' lowest forms tie. Unless they say otherwise, levels are counted from the same method's conduction edge in the perfect cell, with its atoms at rest, so a positive one is in the band. The valence edge is that cell's highest filled level, and a level under it means that the holes would rather be in the band. Two charges' forms may lie at different places, and what is calculated from both then includes the energy of that move. A site that has no such form, as one that traps nothing, has no value. Two sites that lead to one form count once. The methods share their sites, so they can agree on a difference that is only the sites' scatter. At 30 sites of ten such defects in three compositions, r²SCAN's search was repeated with up to twice the starts and other random shakes. Of their 55 forms, 51 kept their energy within 0.05 eV. The other four differed by 0.3 to 0.5 eV (20 to 35% of r²SCAN's mean gap), two each way, so a search can miss a lower form. In cells four times as large, relaxed again in r²SCAN at the lower cutoff and with no new search, 55 formation energies moved by 0.13 eV, and 39 levels by 0.12 (root mean squares; both about 9% of that gap). Those of charged added O, of two holes and of two trapped electrons moved by up to 0.5. At the same structures, 16 r²SCAN levels differed in VASP by 0.04 eV, and 47 formation energies by 0.08 (root mean squares; 3 and 6% of that gap). From each method's conduction edge, 27 two-electron levels of added O, and of N, F or Cl in an O's place, lay on average 0.60 eV higher in r²SCAN than in the RPA with G₀W₀'s edge, and 0.42 higher in HSE06 (20 and 14% of G₀W₀'s gap). DD-PBE0's and HISS's differed from the RPA's by 2 and 4% of it (root mean squares). No energy or level of this defect in an amorphous film was compared with a measurement, so those and their trends with composition are unchecked. In crystals, the enthalpies of making Zn₃N₂, GaN and InN from their metals' oxides and N₂, with O₂ given off, were compared with measured ones, at 298 K and with r²SCAN's harmonic modes. HSE06's were 8% too low (0.39 eV for each N; a root mean square), which misses our bar of 0.2 eV, DD-PBE0's 8%, r²SCAN's 6% and HISS's 3%. HSE06's changes between metals were off by 22% of the measured changes, within our bar of 50%. In crystalline ZnO, the (0/−1) level's depth under the conduction edge was compared with a measured optical threshold. HSE06's was 45% too shallow (0.95 eV), which misses our bar of 0.3 eV, r²SCAN's 72%, DD-PBE0's 30% and HISS's 27%, though a threshold can overstate a level's depth. There HSE06 puts most of the neutral form's hole on N, as is observed. The level's change between oxides is unchecked. HSE06's gap of amorphous InGaZnO₄ is 21% under measured ones, and DD-PBE0's and HISS's are 8 to 9% over."], "members": [{"member": "In:Ga:Zn = 2:1:3, cooled at 10 K/ps", "note": "Over 11 of 14 sites, with a standard error of about 0.14. Those that have it needn't be typical.", "r²SCAN": 0.85, "HSE06": 0.84, "DD-PBE0": 0.48, "HISS": 0.21, "HSE06, relaxed": 0.81}, {"member": "In:Ga:Zn = 5:1:3, cooled at 10 K/ps", "note": "Over 9 of 12 sites, with a standard error of about 0.29. Those that have it needn't be typical.", "r²SCAN": 0.74, "HSE06": 0.76, "DD-PBE0": 0.43, "HISS": 0.15}], "agreement": {"margin": 0.41, "all methods": {"on_each_member's_sign": {"agree": 0, "disagree": 0, "too_close_to_tell": 2}, "on_each_pair's_order": {"agree": 0, "disagree": 0, "too_close_to_tell": 1}}, "HSE06 against r²SCAN": {"on_each_member's_sign": {"agree": 2, "disagree": 0}, "on_each_pair's_order": {"agree": 0, "disagree": 0, "too_close_to_tell": 1}, "mean_difference": 0.005, "mean_absolute_difference_as_percent_of_the_mean_size": 1.9, "mean_absolute_difference_in_changes_between_members_as_percent_of_their_mean_size": null}, "DD-PBE0 against r²SCAN": {"on_each_member's_sign": {"agree": 2, "disagree": 0}, "on_each_pair's_order": {"agree": 0, "disagree": 0, "too_close_to_tell": 1}, "mean_difference": -0.34, "mean_absolute_difference_as_percent_of_the_mean_size": 42.8, "mean_absolute_difference_in_changes_between_members_as_percent_of_their_mean_size": null}, "HISS against r²SCAN": {"on_each_member's_sign": {"agree": 0, "disagree": 0, "too_close_to_tell": 2}, "on_each_pair's_order": {"agree": 0, "disagree": 0, "too_close_to_tell": 1}, "mean_difference": -0.615, "mean_absolute_difference_as_percent_of_the_mean_size": 77.4, "mean_absolute_difference_in_changes_between_members_as_percent_of_their_mean_size": null}}}, {"quantity": "the mean over sites of the energy of filling the same site's vacancy from ½N₂, from charge +2 to −1, with electrons at the conduction edge, in eV", "methods_and_checks": ["Plane-wave PAW DFT in our DFT code, in periodic amorphous cells of about 72 metal atoms that a learned potential quenched and r²SCAN relaxed. r²SCAN found the structures, and the hybrids are single points there. DD-PBE0 has 1/ε∞ of exact exchange, and HISS is a double range-separated hybrid. Each site is an O that was chosen at random, apart from its cell's others. \"HSE06, relaxed\" is no single point, but has each structure converged again in HSE06. At each charge DFT relaxed starting structures about the site. Where a first round of those gave a form of the wanted sort, with an even number of electrons, a learned potential proposed more. The lowest form of that sort was taken, which needn't be the lowest in the cell. Where hops were searched, it then settled, step by step, into any lower minimum that it reaches with its charge kept, either over less than 0.2 eV or, if that minimum is no hop away, by a way no higher than its lowest hop. The film wasn't annealed about it. At −1 it's the ion N³⁻ at the chosen O's site, or within 2.5 Å of it. At 0 that N has one hole, and at +1 it's bonded to a neighbouring O, wherever the two then lie. A lone N with two holes, or one that is bonded to several O, wasn't searched. A single hole counts as trapped if two atoms have at least 0.45 of its spin in r²SCAN, by Hirshfeld's moments. r²SCAN tends to spread a hole, and to distort the film too little about it. It may find none where a hybrid would, and the hybrids' single points may bind one too weakly. That, or a missed form, would make the correlation energy U too low. A formation energy has the Fermi level at the same method's conduction edge, counts N from ½N₂ and O from ½O₂ at rest, and has Kumagai and Oba's correction for a charge's images. A level (q/q′) is the Fermi level at which those charges' lowest forms tie. Unless they say otherwise, levels are counted from the same method's conduction edge in the perfect cell, with its atoms at rest, so a positive one is in the band. The valence edge is that cell's highest filled level, and a level under it means that the holes would rather be in the band. Two charges' forms may lie at different places, and what is calculated from both then includes the energy of that move. A site that has no such form, as one that traps nothing, has no value. Two sites that lead to one form count once. The methods share their sites, so they can agree on a difference that is only the sites' scatter. At 30 sites of ten such defects in three compositions, r²SCAN's search was repeated with up to twice the starts and other random shakes. Of their 55 forms, 51 kept their energy within 0.05 eV. The other four differed by 0.3 to 0.5 eV (20 to 35% of r²SCAN's mean gap), two each way, so a search can miss a lower form. In cells four times as large, relaxed again in r²SCAN at the lower cutoff and with no new search, 55 formation energies moved by 0.13 eV, and 39 levels by 0.12 (root mean squares; both about 9% of that gap). Those of charged added O, of two holes and of two trapped electrons moved by up to 0.5. At the same structures, 16 r²SCAN levels differed in VASP by 0.04 eV, and 47 formation energies by 0.08 (root mean squares; 3 and 6% of that gap). From each method's conduction edge, 27 two-electron levels of added O, and of N, F or Cl in an O's place, lay on average 0.60 eV higher in r²SCAN than in the RPA with G₀W₀'s edge, and 0.42 higher in HSE06 (20 and 14% of G₀W₀'s gap). DD-PBE0's and HISS's differed from the RPA's by 2 and 4% of it (root mean squares). No energy or level of this defect in an amorphous film was compared with a measurement, so those and their trends with composition are unchecked. In crystals, the enthalpies of making Zn₃N₂, GaN and InN from their metals' oxides and N₂, with O₂ given off, were compared with measured ones, at 298 K and with r²SCAN's harmonic modes. HSE06's were 8% too low (0.39 eV for each N; a root mean square), which misses our bar of 0.2 eV, DD-PBE0's 8%, r²SCAN's 6% and HISS's 3%. HSE06's changes between metals were off by 22% of the measured changes, within our bar of 50%. In crystalline ZnO, the (0/−1) level's depth under the conduction edge was compared with a measured optical threshold. HSE06's was 45% too shallow (0.95 eV), which misses our bar of 0.3 eV, r²SCAN's 72%, DD-PBE0's 30% and HISS's 27%, though a threshold can overstate a level's depth. There HSE06 puts most of the neutral form's hole on N, as is observed. The level's change between oxides is unchecked. HSE06's gap of amorphous InGaZnO₄ is 21% under measured ones, and DD-PBE0's and HISS's are 8 to 9% over."], "members": [{"member": "In:Ga:Zn = 2:1:3, cooled at 10 K/ps", "note": "Over 10 of 14 sites, with a standard error of about 0.22. Those that have it needn't be typical.", "r²SCAN": 1.49, "HSE06": 1.1, "DD-PBE0": 0.07, "HISS": -0.12, "HSE06, relaxed": 1.0}, {"member": "In:Ga:Zn = 5:1:3, cooled at 10 K/ps", "note": "Over 7 of 12 sites, with a standard error of about 0.34. Those that have it needn't be typical.", "r²SCAN": 1.69, "HSE06": 1.29, "DD-PBE0": 0.32, "HISS": -0.01, "HSE06, relaxed": 1.18}], "agreement": {"margin": 0.48, "all methods": {"on_each_member's_sign": {"agree": 0, "disagree": 0, "too_close_to_tell": 2}, "on_each_pair's_order": {"agree": 0, "disagree": 0, "too_close_to_tell": 1}}, "HSE06 against r²SCAN": {"on_each_member's_sign": {"agree": 2, "disagree": 0}, "on_each_pair's_order": {"agree": 0, "disagree": 0, "too_close_to_tell": 1}, "mean_difference": -0.395, "mean_absolute_difference_as_percent_of_the_mean_size": 24.8, "mean_absolute_difference_in_changes_between_members_as_percent_of_their_mean_size": null}, "DD-PBE0 against r²SCAN": {"on_each_member's_sign": {"agree": 0, "disagree": 0, "too_close_to_tell": 2}, "on_each_pair's_order": {"agree": 0, "disagree": 0, "too_close_to_tell": 1}, "mean_difference": -1.4, "mean_absolute_difference_as_percent_of_the_mean_size": 87.7, "mean_absolute_difference_in_changes_between_members_as_percent_of_their_mean_size": null}, "HISS against r²SCAN": {"on_each_member's_sign": {"agree": 0, "disagree": 0, "too_close_to_tell": 2}, "on_each_pair's_order": {"agree": 0, "disagree": 0, "too_close_to_tell": 1}, "mean_difference": -1.65, "mean_absolute_difference_as_percent_of_the_mean_size": 104.1, "mean_absolute_difference_in_changes_between_members_as_percent_of_their_mean_size": null}, "HSE06, relaxed against r²SCAN": {"on_each_member's_sign": {"agree": 2, "disagree": 0}, "on_each_pair's_order": {"agree": 0, "disagree": 0, "too_close_to_tell": 1}, "mean_difference": -0.5, "mean_absolute_difference_as_percent_of_the_mean_size": 31.4, "mean_absolute_difference_in_changes_between_members_as_percent_of_their_mean_size": null}}}]}